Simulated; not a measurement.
{"formula": "Cs2LiMoF6", "space_group": "Fm-3m", "property": "magnetocrystalline anisotropy and orbital moments", "method": {"name": "r²SCAN with spin–orbit coupling, in the projected form, by second variation", "program": "dft", "known_error": "On insulators with first-row d³ or high-spin d⁵ ions in our tests, it missed the measured anisotropy by up to 0.35 meV per magnetic atom. On eight of those in the DFT code, second variation missed by up to 0.13 meV, which was half of that crystal's measured value, and gave the wrong sign for one with a tiny anisotropy. r²SCAN has no unique form for spins that can tilt. On 60 random magnets with small cells, in the DFT code but with older PAW data and coarser k-meshes, the spin–orbit part in its multicollinear form, which we trust less, differed from the projected form's by a median of 21%, and had the other sign for 6. In the projected form, second variation came within 10% of self-consistent runs for 56 of the 58 of those that had both."}, "notes": ["These values belong to the calculated collinear order, which may well not be the real one, and another order would have others.", "With 4d and 5d ions we have set three insulators against measurements, whose sizes are uncertain by a factor of two or three. For SrRu₂O₆ and NaOsO₃ r²SCAN gave the measured easy axis, but a smaller size, by up to about five times, or fifteen with canting left out. For (NH₄)₂ReF₆, with rubidium standing in for its ammonium, it gave about twice the size that a powder's susceptibility suggests, and the other sign.", "The anisotropy is for 0 K, and includes the dipolar energy. We haven't tested the orbital moments against measurements.", "The remaining notes are on the crystal's structure and ground state.", "The gap in r²SCAN+U may be too narrow, but a U on Mo or W can also open a gap in a crystal that is really a metal.", "r²SCAN+U can choose the wrong magnetic order, or give one to a crystal that really has none."], "caution": "Some of these results are doubtful; see the notes after them.", "values": {"anisotropy_constant_MJ_per_m3": -0.0076, "anisotropy_energy_meV_per_magnetic_atom": -0.0077, "easy_plane_at_right_angles_to": "c", "direction_is_clear_of_the_known_error": false, "orbital_moments_μB": {"spins along c": {"Mo": -0.067}, "spins along a": {"Mo": -0.067}}}, "structure": {"cell": {"a": 8.653}, "sites": [["Cs", "8c", 0.25, 0.25, 0.25], ["Li", "4a", 0, 0, 0], ["Mo", "4b", 0.5, 0.5, 0.5], ["F", "24e", 0.2588, 0, 0]], "relaxed_in": "r²SCAN+U (U = 2.7 eV on Mo)", "starting_structure": "a calculated one from the Alexandria database"}, "ground_state": {"method": "r²SCAN+U", "program": "dft", "energy_above_hull_meV_per_atom": 3, "magnetic_order": "antiferromagnetic", "kind_of_order_is_decided_in_this_method": false}, "notes_on_the_results": {"notes": ["In the calculated order, spins are opposed in 2/3 of the Mo–Mo pairs at 6.12 Å and in none at 8.65 Å. The real crystal's pattern can be another.", "Spin–orbit coupling is added to the collinear state by second variation. In r²SCAN the spin moments within atomic spheres are Mo ±1.75, F ±0.04 μB. This calculation leaves out the U, so its moments and gap differ from the ground state's. Without spin–orbit coupling, and on a rough k-mesh, the gap is about 3.1 eV.", "The spins come out lying in the plane at right angles to c. Along c they cost 0.0077 meV per magnetic atom more, so K = −0.0076 MJ/m³. K is less than semilocal functionals usually miss by in an insulator, so which direction is easier isn't settled. The order has less symmetry than the crystal, and this is for the domain whose spins are reversed by the shortest step along [011] and kept by that along [110].", "In meV per magnetic atom, the energy along a less that along c is made of +0.0021 from spin–orbit coupling in second variation and −0.0098 from the dipolar fields between the atoms (without a sample's shape). Half the change in each element's spin–orbit energy is Cs +0.0000, Li +0.0000, Mo +0.0021, F +0.0000. That splits what two elements cause together equally between them, and would add up to the first part if second order were exact.", "Orbital moments are means over a site's atoms, projected on orthogonalised (Löwdin) atomic orbitals, in second variation, and positive where parallel to the atom's spin.", "The dipolar part is summed over the spin density of the run without spin–orbit coupling. It leaves out each atom's field on itself, taking an atom to be all the points that lie nearest to it.", "In its projected form, r²SCAN sees the spin density only along the direction that is being tested, so a tilt of the spins away from that direction has no exchange field.", "The finest k-mesh has 256 points, with a smearing of 0.05 eV. The directions are compared by their free energies at that smearing. The PAW data and the cutoff, of 627 eV, are the defaults of the DFT code.", "The remaining notes are on the crystal's structure and ground state.", "The magnetic order is undecided, since the lowest states are too close to rank with confidence."]}, "run_times": {"this_property": ["r²SCAN single point (20 atoms, 32 k-points, spin-polarised): 28 s on 4 vCPUs (Intel Xeon).", "NumPy and SciPy, dipolar sum over the spin density: 22 s on 4 vCPUs (Intel Xeon).", "r²SCAN single point with force-theorem magnetic anisotropy, continued from the converged state, 2 runs (20 atoms, 32 k-points, spin-polarised): 1.8 min and 3.9 min (256-point k-mesh for the non-self-consistent bands) on 4 vCPUs (Intel Xeon).", "Together these used 26 vCPU-minutes."]}}